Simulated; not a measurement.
{"formula": "Bi4MnS7", "space_group": "C2/m", "property": "a calculation that gave no result", "of": {"calculation": "the electrons' response", "settings": {"functional": "hse06"}}, "method": {"name": "the electrons' response in HSE06, for the crystal as relaxed in r²SCAN+rVV10", "program": "dft"}, "notes": ["The remaining notes are on the crystal's structure and ground state.", "The ground state's two gaps alone don't show whether spin–orbit coupling has inverted the bands.", "Without spin–orbit coupling, the gap in r²SCAN+rVV10 of a compound of Pb, Bi or Po can be far wider than the real one, as it is in PbTe and Bi₂Te₃.", "With spin–orbit coupling a gap in r²SCAN+rVV10 is usually too narrow, unless the bands are inverted, so it needn't be nearer the real one than the gap without.", "r²SCAN+rVV10 can choose the wrong magnetic order, or give one to a crystal that really has none."], "structure": {"cell": {"a": 12.802, "b": 3.957, "c": 11.845, "beta": 104.8}, "sites": [["Bi", "4i", 0.1198, 0, 0.4233], ["Bi", "4i", 0.3171, 0, 0.1624], ["Mn", "2a", 0, 0, 0], ["S", "2d", 0, 0.5, 0.5], ["S", "4i", 0.0314, 0, 0.8041], ["S", "4i", 0.2566, 0, 0.6438], ["S", "4i", 0.3517, 0, 0.9525]], "relaxed_in": "r²SCAN+rVV10", "starting_structure": "a calculated one from the Alexandria database"}, "ground_state": {"method": "r²SCAN+rVV10", "program": "dft", "energy_above_hull_meV_per_atom": 5, "magnetic_order": "antiferromagnetic"}, "notes_on_the_results": {"notes": ["It was stopped before it finished.", "The remaining notes are on the crystal's structure and ground state.", "The crystal's relaxation began in space group Cm with 12 atoms in the primitive cell, and ended within 0.03 Å of the higher symmetry of space group C2/m."]}, "run_times": {"this_calculation": ["HSE06 single point (24 atoms, 18 k-points, spin-polarised): 1.7 min on 16 vCPUs (Intel Xeon).", "HSE06 DFPT permittivity and Born charges with their ground state, unfinished (24 atoms, 18 k-points, spin-polarised): 10 h on 32 vCPUs (Intel Xeon).", "Together these used 320 vCPU-hours."]}}